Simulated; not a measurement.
{"formula": "Ag4RhF7", "space_group": "F-43m", "property": "surface energy and band edges", "of": {"face": "(2 1 0)", "termination": "half a plane of RhF2, with F at 0.37 Å beneath it as cut"}, "method": {"name": "r²SCAN on a slab", "program": "dft"}, "notes": ["The cut leaves half of one plane on each side, and a face that ends in a whole plane can have very different values.", "The cut breaks 9.7 Ag–F (2.30 to 2.32 Å) and 1.9 Rh–F (1.99 Å) bonds per nm², for the two new faces together.", "The slab is bare and stoichiometric. A learned potential (PET-OMat) chose its cut and starting positions, from which r²SCAN relaxed it, with its middle held.", "The remaining notes are on the crystal's structure and ground state.", "r²SCAN puts Cu's and Ag's filled d levels too high, so such a compound's gap is typically 1 to 2 eV too narrow, and can close."], "caution": "Some of these results are doubtful; see the notes after them.", "values": {"surface_energy_J_per_m2": null, "ionisation_energy_eV": null, "electron_affinity_eV": null}, "structure": {"cell": {"a": 9.595}, "sites": [["Ag", "16e", 0.3894, 0.3894, 0.3894], ["Rh", "4a", 0, 0, 0], ["F", "4c", 0.25, 0.25, 0.25], ["F", "24f", 0.2072, 0, 0]], "relaxed_in": "r²SCAN", "starting_structure": "a calculated one, made by putting other elements into a structure from the Materials Project or the Crystallography Open Database and relaxing it with the learned potential PET-OMat", "slab": {"atoms": 192, "thickness_A": 17.2, "surface_cell": {"a": 9.6, "b": 21.46, "gamma": 90.0}}}, "ground_state": {"method": "r²SCAN", "program": "dft", "energy_above_hull_meV_per_atom": 108, "magnetic_order": "none"}, "notes_on_the_results": {"notes": ["More than 3.5 Å below the face, neighbouring atoms move 2.4 Å against each other as the slab relaxes, so it may no longer be a piece of this crystal. So its figures are unreliable, and none is given as a value."], "on_the_method": {"known_error": "None applies, since it gives no value."}}, "run_times": {"this_property": ["The learned potential PET-OMat, first guess at the structure, which DFT may not use (12 atoms): 13 s on 4 vCPUs (Intel Xeon).", "The learned potential PET-OMat, screening and relaxations of candidate slabs, 4 runs (at most 128 atoms): from 3.3 min (1 face) to 10 min (8 faces) on 16 vCPUs, summing to 24 min.", "r²SCAN relaxation in a fixed cell, 10 runs (cell with vacuum): from 45 s (36 atoms, 12 k-points, 7 steps) to 33 min (192 atoms, 8 k-points, 25 steps) on 16 vCPUs (AMD EPYC), summing to 70 min.", "r²SCAN single point, 22 runs: from 7 s (12 atoms, 160 k-points) to 12 min (192 atoms, 18 k-points, cell with vacuum) on 16 vCPUs, summing to 61 min.", "r²SCAN single point, 5 runs: from 31 s (12 atoms, 150 k-points) to 4.8 min (12 atoms, 960 k-points) on 4 vCPUs (Intel Xeon), summing to 10 min.", "r²SCAN single point with band energies, 2 runs (bands at 14 k-points, cell with vacuum): 97 s (60 atoms, 15 k-points) and 3.2 min (72 atoms, 40 k-points) on 16 vCPUs.", "r²SCAN single point with band energies (192 atoms, 18 k-points, bands at 9 k-points, cell with vacuum): 10 min on 32 vCPUs (AMD EPYC).", "r²SCAN single point with band energies, 2 runs (12 atoms, bands at 1 k-point): 12 s (4×4×4 k-mesh) and 13 s (5×5×5 k-mesh) on 4 vCPUs (Intel Xeon).", "HSE06 single point (12 atoms, 4×4×4 k-mesh): 20 s on 16 vCPUs (AMD EPYC).", "Together these used 49 vCPU-hours.", "These runs were for 7 cuts of its faces together."]}}